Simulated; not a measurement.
{"material": "Nb on Ga₂AsSb(110)", "family": "semiconductors under one contact", "design": {"semiconductor": "Ga2AsSb", "face": "(110)", "contact": "Nb"}, "name": "Nb on Ga₂AsSb(110)", "semiconductor": "Ga2AsSb", "semiconductor_face": "(110)", "contact": "Nb", "contact_structure": "bcc", "contact_space_group": "Im-3m", "spin": "none, so any magnetic order is left out", "terminating_element": null, "segregated_element": null, "method": "Periodic cells of alternating semiconductor and contact, each with two interfaces and its own orientation of the contact, which takes the strain. The learned potential PET-MAD chose each cell's endings and arrangement. Our DFT code then relaxed all but the semiconductor's middle in r²SCAN (PAW, 480 eV). A barrier joins r²SCAN's Fermi level to the bulk's HSE06 band edges through the electrostatic potential in that middle, with spin–orbit coupling in the valence edge. It and the interface energy are means of the cell's two interfaces. The interface energy is against the bulk semiconductor and the strained contact, whose strain energy is the learned potential's, at the chemical potentials given, which are in the middle of any range that is left free, and against the pure element for any added atoms. That with no reservoir has each cell at the potentials that favour it least, of those that the two crystals allow with the difference between the two mixed elements held as given. A relaxation has settled once its forces are under 0.12 eV/Å and the next step promises under 0.03 eV, or once they are under 0.35 eV/Å and two steps have gained under 0.03 eV.", "check_against_measurements": {"summary": "The calculated electron barriers were compared with 84 published values, for cleanly laid metals and a few silicides on 16 semiconductors, and their difference between two semiconductors under one contact was 0.42 eV off (root mean square), or 0.38 eV without two partly finished cases. Diamond, SiC, GaN and ZnO were then set aside, as their barriers had been 0.6 to 1.2 eV off in separate checks of changing the contact, and on the other eleven it was 0.30 eV off, against 0.58 eV for predicting none, with barriers that were 0.16 eV too low on average, and nearly 0.4 eV on ZnS, ZnTe and CdTe. The difference between two contacts on one III–V crystal was worse than predicting none, and so was that between two nitrides or other such compounds on Si or Ge. On Ge, counting a later comparison, six of the seven contacts that were calculated under 0.35 eV measure 0.49 to 0.60. The ordered alloys, InAs, GaSb, AlSb, AlP, BP, BAs, BeTe, CdSe, the polar faces of CdS, compound contacts on any of these but Si and Ge, hole barriers, interface energies and the effect of changing the face are unchecked.", "properties": {"electron barrier": {"bar": "missed, with an error in a change of 0.42 eV, against a bar of 0.40 and 1.50 for predicting no change, once two partly finished cases are counted", "least_change_taken_as_resolved": "0.45 eV"}}, "failed": {"a barrier's change between two contacts on one III–V crystal": "an error in a change of 0.22 eV, against a bar of 0.40 and 0.17 for predicting no change", "a barrier's change between two nitrides or other such compounds on Si or Ge": "an error in a change of 0.36 eV, against a bar of 0.40 and 0.26 for predicting no change"}}, "notes": ["arsenic's chemical potential is against its layers as r²SCAN relaxed them, which lie much further apart than in grey arsenic", "every interface is clean and at 0 K; the search lets the outer 3 to 4 Å of each crystal mix, which for a reactive metal can take up most or all of the contact, as that may be only 11 Å thick", "the search is short and can miss the lowest arrangement, and the barriers have no image lowering or band bending", "the k-mesh is shifted to leave out the zone's centre, so states at a band's very edge aren't sampled; a negative barrier means that the Fermi level lies in the band, and its size is rough", "VASP supplied the band edges' small steps from the k-mesh to the true extrema, and the spin–orbit shift", "the two mixed elements' chemical potentials differ as the energies of formation of GaAs and GaSb do, or as nearly as the contact allows", "Ga₂AsSb is an ordered crystal, which stands for the alloy with equal parts", "a parent compound's calculated gap is 0.2 to 0.4 eV too narrow, so this crystal's is probably narrower than the real alloy's"], "caution": "Some of these results are doubtful; see the notes after them.", "electron_barrier_eV": 0.09, "hole_barrier_eV": 0.32, "hse06_band_gap_eV": 0.41, "interface_energy_J_per_m2": 0.35, "interface_energy_with_no_reservoir_J_per_m2": 0.39, "values_are": "means over the cells", "cells_without_a_result": 0, "barrier_standard_error_eV": 0.1, "barrier_standard_error_is": "from the 0.14 eV by which such a contact's cells usually scatter", "chemical_potentials_against_the_elements_eV": {"Ga": -0.2, "As": -0.63, "Sb": -0.2, "Nb": 0.0}, "cells": [{"contact_face": "(100)", "contact_strains_percent": [3.2, -2.7], "area_angstrom2": 98.6, "formula": "As31Ga52Nb71Sb24", "electron_barrier_eV": 0.08, "hole_barrier_eV": 0.33, "interface_energy_J_per_m2": 0.23, "k_mesh": [4, 4, 1], "largest_force_eV_per_angstrom": 0.04, "relaxation_settled": true, "thickest_mixed_layer_angstrom": 0.3, "contact_atoms": 71, "contact_atoms_over_3.6_angstrom_from_the_semiconductors": 35, "structure_from_the_learned_potential": {"lattice_angstrom": [[8.351, 5.905, 0.0], [-8.351, 5.905, 0.0], [-6.538, -0.252, 40.052]], "species": ["Nb", "Nb", "Nb", "Nb", "Nb", "Nb", "Nb", "Nb", "Nb", "Ga", "Nb", "Nb", "Nb", "Nb", "Nb", "Nb", "Nb", "Nb", "As", "As", "As", "Ga", "As", "Ga", "As", "As", "Ga", "Ga", "Sb", "Sb", "Sb", "Ga", "Ga", "Ga", "Sb", "As", "As", "Ga", "As", "As", "Ga", "Ga", "Ga", "Ga", "Ga", "Ga", "Ga", "Sb", "Sb", "Sb", "Sb", "As", "Ga", "As", "Ga", "As", "Ga", "As", "Ga", "Ga", "Sb", "Ga", "Sb", "Ga", "Sb", "Ga", "Sb", "As", "Ga", "As", "Ga", "As", "Ga", "As", "Ga", "Ga", "Sb", "Ga", "Sb", "Ga", "Sb", "Ga", "Sb", "As", "Ga", "As", "Ga", "As", "Ga", "As", "Ga", "Ga", "Sb", "Ga", "Sb", "Ga", "Sb", "Ga", "Sb", "As", "As", "As", "Ga", "Ga", "As", "Ga", "Ga", "Ga", "Ga", "Ga", "Ga", "Sb", "Sb", "Sb", "Sb", "Ga", "As", "As", "Ga", "Ga", "As", "Ga", "As", "As", "Nb", "Nb", "Nb", "Nb", "Nb", "Nb", "Nb", "Nb", "Nb", "Nb", "Nb", "Nb", "Nb", "Nb", "Nb", "Nb", "Nb", "Nb", "Nb", "Nb", "Nb", "Nb", "Nb", "Nb", "Nb", "Nb", "Nb", "Nb", "Nb", "Nb", "Nb", "Nb", "Nb", "Nb", "Nb", "Nb", "Nb", "Nb", "Nb", "Nb", "Nb", "Nb", "Nb", "Nb", "Nb", "Nb", "Nb", "Nb", "Nb", "Nb", "Nb", "Nb", "Nb", "Nb"], "cartesian_positions_angstrom": [[1.2, 6.884, -16.989], [3.986, 4.899, -16.929], [3.025, 9.585, -16.937], [0.263, 11.504, -16.927], [-3.429, 6.19, -16.937], [-0.642, 4.278, -16.866], [-1.589, 8.835, -16.899], [5.89, 7.533, -16.815], [2.108, 2.302, -16.821], [3.516, 7.239, -15.587], [-3.882, 8.507, -15.337], [6.309, 5.161, -15.276], [0.757, 9.208, -15.296], [-1.08, 6.505, -15.262], [-5.783, 5.906, -15.238], [-3.005, 3.939, -15.203], [-0.219, 1.985, -15.17], [1.72, 4.721, -15.207], [1.27, 7.001, -14.163], [3.044, 9.518, -14.101], [-3.447, 6.25, -14.085], [5.681, 7.449, -14.067], [0.21, 11.431, -13.993], [2.178, 2.401, -13.981], [-0.613, 4.286, -13.91], [4.044, 4.796, -13.868], [-1.57, 8.79, -13.917], [-0.094, 5.6, -11.451], [2.015, 7.198, -11.496], [6.176, 7.321, -11.499], [-6.24, 7.534, -11.478], [-4.018, 6.163, -11.412], [0.045, 11.829, -11.402], [4.133, 5.688, -11.385], [-1.837, 7.618, -11.466], [-4.167, 4.492, -9.516], [0.054, 10.392, -9.377], [2.098, 8.982, -9.495], [-0.055, 4.364, -9.335], [4.189, 4.382, -9.307], [-2.153, 3.058, -9.412], [2.08, 3.091, -9.315], [-2.007, 9.037, -9.299], [-4.169, 5.779, -7.334], [0.008, 5.808, -7.291], [4.165, 5.815, -7.275], [0.01, 11.735, -7.278], [2.093, 7.411, -7.358], [6.245, 7.379, -7.322], [-2.079, 7.366, -7.3], [-6.246, 7.365, -7.289], [-4.176, 4.429, -5.22], [2.088, 8.96, -5.22], [0.0, 10.334, -5.22], [-2.088, 8.96, -5.22], [0.0, 4.429, -5.22], [-2.088, 3.055, -5.22], [4.176, 4.429, -5.22], [2.088, 3.055, -5.22], [-4.176, 5.803, -3.132], [2.088, 7.381, -3.132], [0.0, 11.708, -3.132], [-2.088, 7.381, -3.132], [0.0, 5.803, -3.132], [6.264, 7.381, -3.132], [4.176, 5.803, -3.132], [-6.264, 7.381, -3.132], [-4.176, 4.429, -1.044], [2.088, 8.96, -1.044], [0.0, 10.334, -1.044], [-2.088, 8.96, -1.044], [0.0, 4.429, -1.044], [-2.088, 3.055, -1.044], [4.176, 4.429, -1.044], [2.088, 3.055, -1.044], [-4.176, 5.803, 1.044], [2.088, 7.381, 1.044], [0.0, 11.708, 1.044], [-2.088, 7.381, 1.044], [0.0, 5.803, 1.044], [6.264, 7.381, 1.044], [4.176, 5.803, 1.044], [-6.264, 7.381, 1.044], [-4.176, 4.429, 3.132], [2.088, 8.96, 3.132], [0.0, 10.334, 3.132], [-2.088, 8.96, 3.132], [0.0, 4.429, 3.132], [-2.088, 3.055, 3.132], [4.176, 4.429, 3.132], [2.088, 3.055, 3.132], [-4.176, 5.803, 5.22], [2.088, 7.381, 5.22], [0.0, 11.708, 5.22], [-2.088, 7.381, 5.22], [0.0, 5.803, 5.22], [6.264, 7.381, 5.22], [4.176, 5.803, 5.22], [-6.264, 7.381, 5.22], [0.001, 4.385, 7.241], [-4.236, 4.376, 7.266], [4.222, 4.458, 7.305], [2.141, 3.132, 7.216], [-2.108, 3.099, 7.243], [-0.01, 10.383, 7.399], [2.021, 8.968, 7.3], [-2.092, 8.938, 7.384], [-8.219, 6.146, 9.291], [4.224, 5.912, 9.312], [-0.023, 5.669, 9.332], [-4.298, 5.625, 9.388], [2.022, 7.31, 9.369], [-6.063, 7.618, 9.375], [6.278, 7.528, 9.397], [-2.147, 7.181, 9.451], [2.658, 2.888, 11.828], [-0.246, 4.894, 11.843], [-4.852, 4.396, 11.835], [-2.028, 2.43, 11.893], [-3.161, 7.118, 11.934], [4.341, 5.573, 11.931], [1.59, 7.586, 11.927], [-7.69, 6.309, 12.02], [-1.217, 9.52, 12.094], [1.145, 9.922, 13.123], [3.943, 7.96, 13.097], [6.69, 5.932, 13.165], [-2.574, 4.714, 13.152], [-0.738, 7.228, 13.164], [2.059, 5.236, 13.163], [0.265, 2.672, 13.224], [-5.384, 6.557, 13.305], [-3.503, 9.305, 13.343], [1.617, 7.584, 14.73], [-2.117, 2.37, 14.739], [2.501, 3.01, 14.849], [-3.004, 6.924, 14.852], [-4.897, 4.314, 14.824], [4.382, 5.655, 14.85], [-0.253, 4.977, 14.849], [-7.69, 6.25, 14.88], [-1.172, 9.578, 14.89], [-5.353, 6.604, 16.52], [-3.502, 9.238, 16.528], [6.703, 5.981, 16.484], [-2.566, 4.646, 16.473], [-0.702, 7.258, 16.485], [1.148, 9.869, 16.471], [0.206, 2.685, 16.483], [2.066, 5.318, 16.474], [3.926, 7.934, 16.426], [-4.883, 4.312, 18.159], [-3.024, 6.939, 18.19], [-1.164, 9.564, 18.192], [-2.099, 2.364, 18.142], [-0.242, 4.99, 18.166], [1.612, 7.606, 18.158], [-7.67, 6.286, 18.168], [2.539, 3.015, 18.175], [4.394, 5.646, 18.159], [3.935, 7.941, 19.806], [-2.557, 4.66, 19.817], [-0.704, 7.287, 19.846], [6.724, 5.973, 19.805], [0.226, 2.697, 19.793], [2.078, 5.327, 19.806], [1.159, 9.893, 19.824], [-5.338, 6.618, 19.811], [-3.479, 9.25, 19.818], [4.385, 5.687, 21.482], [-2.091, 2.345, 21.468], [-0.234, 4.994, 21.497], [-1.15, 9.573, 21.528], [-7.682, 6.286, 21.47], [2.528, 3.044, 21.468], [1.642, 7.634, 21.535], [-4.861, 4.322, 21.509], [-3.0, 6.968, 21.528]]}, "structure_relaxed_in_r2scan": {"lattice_angstrom": [[8.351, 5.905, 0.0], [-8.351, 5.905, 0.0], [-6.574, -0.298, 40.02]], "species": ["Nb", "Nb", "Nb", "Nb", "Nb", "Nb", "Nb", "Nb", "Nb", "Ga", "Nb", "Nb", "Nb", "Nb", "Nb", "Nb", "Nb", "Nb", "As", "As", "As", "Ga", "As", "Ga", "As", "As", "Ga", "Ga", "Sb", "Sb", "Sb", "Ga", "Ga", "Ga", "Sb", "As", "As", "Ga", "As", "As", "Ga", "Ga", "Ga", "Ga", "Ga", "Ga", "Ga", "Sb", "Sb", "Sb", "Sb", "As", "Ga", "As", "Ga", "As", "Ga", "As", "Ga", "Ga", "Sb", "Ga", "Sb", "Ga", "Sb", "Ga", "Sb", "As", "Ga", "As", "Ga", "As", "Ga", "As", "Ga", "Ga", "Sb", "Ga", "Sb", "Ga", "Sb", "Ga", "Sb", "As", "Ga", "As", "Ga", "As", "Ga", "As", "Ga", "Ga", "Sb", "Ga", "Sb", "Ga", "Sb", "Ga", "Sb", "As", "As", "As", "Ga", "Ga", "As", "Ga", "Ga", "Ga", "Ga", "Ga", "Ga", "Sb", "Sb", "Sb", "Sb", "Ga", "As", "As", "Ga", "Ga", "As", "Ga", "As", "As", "Nb", "Nb", "Nb", "Nb", "Nb", "Nb", "Nb", "Nb", "Nb", "Nb", "Nb", "Nb", "Nb", "Nb", "Nb", "Nb", "Nb", "Nb", "Nb", "Nb", "Nb", "Nb", "Nb", "Nb", "Nb", "Nb", "Nb", "Nb", "Nb", "Nb", "Nb", "Nb", "Nb", "Nb", "Nb", "Nb", "Nb", "Nb", "Nb", "Nb", "Nb", "Nb", "Nb", "Nb", "Nb", "Nb", "Nb", "Nb", "Nb", "Nb", "Nb", "Nb", "Nb", "Nb"], "cartesian_positions_angstrom": [[1.242, 6.918, -16.945], [4.043, 4.936, -16.91], [3.074, 9.569, -16.919], [0.295, 11.505, -16.926], [-3.393, 6.223, -16.955], [-0.589, 4.289, -16.899], [-1.542, 8.848, -16.89], [5.929, 7.562, -16.844], [2.167, 2.33, -16.889], [3.554, 7.258, -15.514], [-3.869, 8.54, -15.376], [6.339, 5.211, -15.265], [0.797, 9.212, -15.265], [-1.066, 6.498, -15.274], [-5.763, 5.906, -15.304], [-2.961, 3.972, -15.248], [-0.166, 1.995, -15.3], [1.753, 4.746, -15.249], [1.208, 6.994, -14.082], [3.108, 9.532, -14.058], [-3.46, 6.298, -14.08], [5.8, 7.551, -13.984], [0.242, 11.505, -13.985], [2.178, 2.408, -13.955], [-0.568, 4.221, -13.885], [4.06, 4.775, -13.867], [-1.577, 8.789, -13.884], [-0.18, 5.514, -11.47], [1.958, 7.093, -11.432], [6.151, 7.288, -11.429], [-6.246, 7.563, -11.459], [-4.017, 6.213, -11.434], [0.051, 11.842, -11.427], [4.122, 5.656, -11.405], [-1.813, 7.635, -11.468], [-4.176, 4.507, -9.528], [0.039, 10.407, -9.383], [2.078, 8.998, -9.516], [-0.081, 4.358, -9.298], [4.17, 4.378, -9.305], [-2.176, 3.053, -9.392], [2.058, 3.096, -9.304], [-2.022, 9.032, -9.3], [-4.18, 5.777, -7.34], [-0.001, 5.818, -7.287], [4.156, 5.815, -7.281], [0.008, 11.734, -7.279], [2.088, 7.419, -7.372], [6.239, 7.374, -7.309], [-2.092, 7.37, -7.295], [-6.254, 7.368, -7.284], [-4.176, 4.429, -5.22], [2.088, 8.96, -5.22], [0.0, 10.334, -5.22], [-2.088, 8.96, -5.22], [0.0, 4.429, -5.22], [-2.088, 3.055, -5.22], [4.176, 4.429, -5.22], [2.088, 3.055, -5.22], [-4.176, 5.803, -3.132], [2.088, 7.381, -3.132], [0.0, 11.708, -3.132], [-2.088, 7.381, -3.132], [0.0, 5.803, -3.132], [6.264, 7.381, -3.132], [4.176, 5.803, -3.132], [-6.264, 7.381, -3.132], [-4.176, 4.429, -1.044], [2.088, 8.96, -1.044], [0.0, 10.334, -1.044], [-2.088, 8.96, -1.044], [0.0, 4.429, -1.044], [-2.088, 3.055, -1.044], [4.176, 4.429, -1.044], [2.088, 3.055, -1.044], [-4.176, 5.803, 1.044], [2.088, 7.381, 1.044], [0.0, 11.708, 1.044], [-2.088, 7.381, 1.044], [0.0, 5.803, 1.044], [6.264, 7.381, 1.044], [4.176, 5.803, 1.044], [-6.264, 7.381, 1.044], [-4.176, 4.429, 3.132], [2.088, 8.96, 3.132], [0.0, 10.334, 3.132], [-2.088, 8.96, 3.132], [0.0, 4.429, 3.132], [-2.088, 3.055, 3.132], [4.176, 4.429, 3.132], [2.088, 3.055, 3.132], [-4.176, 5.803, 5.22], [2.088, 7.381, 5.22], [0.0, 11.708, 5.22], [-2.088, 7.381, 5.22], [0.0, 5.803, 5.22], [6.264, 7.381, 5.22], [4.176, 5.803, 5.22], [-6.264, 7.381, 5.22], [-0.006, 4.394, 7.242], [-4.267, 4.351, 7.222], [4.219, 4.473, 7.312], [2.138, 3.136, 7.218], [-2.114, 3.109, 7.238], [-0.026, 10.395, 7.41], [1.987, 8.955, 7.306], [-2.115, 8.924, 7.404], [-8.212, 6.214, 9.302], [4.223, 5.933, 9.344], [-0.06, 5.66, 9.356], [-4.368, 5.566, 9.356], [1.988, 7.291, 9.343], [-6.031, 7.657, 9.389], [6.269, 7.57, 9.392], [-2.223, 7.116, 9.412], [2.711, 2.892, 11.817], [-0.19, 4.942, 11.862], [-4.748, 4.388, 11.802], [-1.995, 2.488, 11.869], [-3.061, 7.175, 11.915], [4.363, 5.656, 11.922], [1.688, 7.649, 11.89], [-7.653, 6.385, 12.002], [-1.159, 9.505, 12.106], [1.195, 9.979, 13.126], [4.016, 7.98, 13.196], [6.733, 5.947, 13.174], [-2.511, 4.752, 13.24], [-0.626, 7.259, 13.24], [2.109, 5.278, 13.226], [0.297, 2.7, 13.275], [-5.316, 6.555, 13.325], [-3.456, 9.354, 13.36], [1.672, 7.63, 14.786], [-2.06, 2.383, 14.791], [2.577, 3.009, 14.861], [-2.96, 6.969, 14.868], [-4.833, 4.34, 14.851], [4.426, 5.669, 14.879], [-0.182, 4.996, 14.862], [-7.64, 6.289, 14.873], [-1.112, 9.58, 14.905], [-5.295, 6.617, 16.499], [-3.458, 9.241, 16.519], [6.753, 5.983, 16.472], [-2.509, 4.672, 16.468], [-0.652, 7.274, 16.493], [1.195, 9.912, 16.464], [0.272, 2.703, 16.482], [2.111, 5.319, 16.472], [3.972, 7.957, 16.434], [-4.856, 4.311, 18.152], [-2.992, 6.936, 18.18], [-1.134, 9.576, 18.174], [-2.064, 2.363, 18.125], [-0.204, 4.992, 18.169], [1.651, 7.627, 18.14], [-7.633, 6.294, 18.144], [2.583, 3.016, 18.183], [4.436, 5.653, 18.158], [3.966, 7.93, 19.778], [-2.526, 4.66, 19.819], [-0.675, 7.279, 19.836], [6.753, 5.98, 19.784], [0.266, 2.689, 19.8], [2.104, 5.315, 19.803], [1.164, 9.891, 19.801], [-5.319, 6.603, 19.826], [-3.471, 9.236, 19.822], [4.404, 5.658, 21.45], [-2.052, 2.33, 21.442], [-0.21, 4.971, 21.502], [-1.15, 9.56, 21.496], [-7.679, 6.272, 21.463], [2.548, 3.012, 21.489], [1.666, 7.614, 21.482], [-4.842, 4.318, 21.488], [-2.992, 6.954, 21.504]]}}, {"contact_face": "(110)", "contact_strains_percent": [3.2, 3.2], "area_angstrom2": 49.3, "formula": "As13Ga24Nb34Sb12", "electron_barrier_eV": 0.11, "hole_barrier_eV": 0.31, "interface_energy_J_per_m2": 0.48, "rough_electron_barriers_at_the_semiconductors_upper_and_lower_faces_from_the_field_in_its_middle_eV": [0.29, -0.08], "depth_of_the_deepest_atom_whose_bonding_differs_from_the_bulks_angstrom": 3.9, "k_mesh": [4, 4, 1], "largest_force_eV_per_angstrom": 0.102, "relaxation_settled": true, "thickest_mixed_layer_angstrom": 0.5, "contact_atoms": 34, "contact_atoms_over_3.6_angstrom_from_the_semiconductors": 18, "structure_from_the_learned_potential": {"lattice_angstrom": [[0.0, 5.905, 0.0], [-8.351, 0.0, 0.0], [1.146, -1.235, 37.475]], "species": ["Nb", "Nb", "Nb", "Nb", "Nb", "Nb", "As", "Ga", "As", "Nb", "Nb", "Nb", "Ga", "Ga", "Sb", "Sb", "As", "Ga", "As", "Ga", "Ga", "Ga", "Sb", "Sb", "As", "Ga", "As", "Ga", "Ga", "Sb", "Ga", "Sb", "As", "Ga", "As", "Ga", "Ga", "Sb", "Ga", "Sb", "As", "Ga", "As", "Ga", "Ga", "Sb", "Ga", "Sb", "As", "Ga", "As", "Ga", "Ga", "Ga", "Sb", "Sb", "Nb", "Ga", "As", "Nb", "Nb", "Nb", "Nb", "Nb", "Nb", "Nb", "Nb", "Nb", "Nb", "Nb", "Nb", "Nb", "Nb", "Nb", "Nb", "Nb", "Nb", "Nb", "Nb", "Nb", "Nb", "Nb", "Nb"], "cartesian_positions_angstrom": [[-8.227, 4.222, -16.309], [-5.546, 5.353, -16.119], [-8.311, 1.287, -16.15], [-5.545, 2.359, -16.028], [-2.784, 0.379, -15.906], [-2.779, 3.347, -15.893], [-1.069, 5.045, -14.236], [-1.331, 1.999, -13.98], [-4.577, 4.342, -13.917], [-6.994, 6.204, -13.907], [-7.096, 3.324, -13.87], [-4.26, 1.568, -13.679], [-8.084, 5.449, -11.552], [-4.192, 5.772, -11.523], [-6.233, 1.793, -11.59], [-1.914, 1.337, -11.484], [-4.185, 4.439, -9.428], [-2.082, 3.051, -9.487], [0.007, 4.417, -9.327], [-6.271, 3.085, -9.303], [-4.145, 5.798, -7.302], [-0.02, 5.826, -7.274], [-2.095, 1.509, -7.343], [-6.246, 1.441, -7.292], [-4.176, 4.429, -5.22], [-6.264, 3.055, -5.22], [-8.351, 4.429, -5.22], [-2.088, 3.055, -5.22], [-4.176, 5.803, -3.132], [-6.264, 1.476, -3.132], [-8.351, 5.803, -3.132], [-2.088, 1.476, -3.132], [-4.176, 4.429, -1.044], [-6.264, 3.055, -1.044], [-8.351, 4.429, -1.044], [-2.088, 3.055, -1.044], [-4.176, 5.803, 1.044], [-6.264, 1.476, 1.044], [-8.351, 5.803, 1.044], [-2.088, 1.476, 1.044], [-4.176, 4.429, 3.132], [-6.264, 3.055, 3.132], [-8.351, 4.429, 3.132], [-2.088, 3.055, 3.132], [-4.176, 5.803, 5.22], [-6.264, 1.476, 5.22], [-8.351, 5.803, 5.22], [-2.088, 1.476, 5.22], [-4.221, 4.316, 7.066], [-2.008, 3.178, 7.343], [-8.187, 4.325, 7.422], [-6.163, 2.734, 7.562], [-4.531, 0.381, 8.413], [-8.274, 4.667, 9.98], [-8.288, 1.61, 10.001], [-2.796, 3.441, 10.124], [-5.461, 2.128, 10.181], [-2.783, 0.517, 10.278], [-5.667, 5.054, 10.495], [-7.148, 3.16, 12.253], [-1.573, 5.054, 12.256], [-7.176, 0.219, 12.35], [-1.565, 2.104, 12.368], [-4.392, 1.084, 12.428], [-4.336, 4.033, 12.485], [-0.188, 4.069, 14.552], [-0.209, 1.121, 14.608], [-2.968, 6.017, 14.621], [-5.791, 2.11, 14.632], [-2.948, 3.067, 14.666], [-5.789, 5.053, 14.654], [-7.186, 6.023, 16.857], [-7.184, 3.075, 16.838], [-1.587, 2.085, 16.892], [-4.354, 1.094, 16.878], [-1.588, 5.036, 16.894], [-4.355, 4.051, 16.885], [-0.234, 1.088, 19.176], [-0.269, 4.059, 19.146], [-2.96, 3.074, 19.21], [-5.709, 2.046, 19.052], [-2.976, 6.042, 19.196], [-5.771, 5.029, 19.046]]}, "structure_relaxed_in_r2scan": {"lattice_angstrom": [[0.0, 5.905, 0.0], [-8.351, 0.0, 0.0], [1.147, -1.242, 37.412]], "species": ["Nb", "Nb", "Nb", "Nb", "Nb", "Nb", "As", "Ga", "As", "Nb", "Nb", "Nb", "Ga", "Ga", "Sb", "Sb", "As", "Ga", "As", "Ga", "Ga", "Ga", "Sb", "Sb", "As", "Ga", "As", "Ga", "Ga", "Sb", "Ga", "Sb", "As", "Ga", "As", "Ga", "Ga", "Sb", "Ga", "Sb", "As", "Ga", "As", "Ga", "Ga", "Sb", "Ga", "Sb", "As", "Ga", "As", "Ga", "Ga", "Ga", "Sb", "Sb", "Nb", "Ga", "As", "Nb", "Nb", "Nb", "Nb", "Nb", "Nb", "Nb", "Nb", "Nb", "Nb", "Nb", "Nb", "Nb", "Nb", "Nb", "Nb", "Nb", "Nb", "Nb", "Nb", "Nb", "Nb", "Nb", "Nb"], "cartesian_positions_angstrom": [[-8.285, 4.213, -16.273], [-5.562, 5.375, -16.064], [-8.354, 1.272, -16.142], [-5.59, 2.379, -16.013], [-2.824, 0.429, -15.931], [-2.854, 3.376, -15.907], [-1.156, 5.087, -14.211], [-1.359, 2.054, -13.98], [-4.59, 4.356, -13.848], [-7.041, 6.196, -13.9], [-7.117, 3.329, -13.867], [-4.241, 1.599, -13.721], [-8.002, 5.406, -11.518], [-4.198, 5.751, -11.554], [-6.206, 1.77, -11.579], [-1.908, 1.303, -11.502], [-4.171, 4.448, -9.438], [-2.073, 3.049, -9.522], [0.03, 4.402, -9.301], [-6.245, 3.073, -9.298], [-4.131, 5.796, -7.309], [-0.016, 5.83, -7.273], [-2.09, 1.52, -7.358], [-6.236, 1.435, -7.287], [-4.176, 4.429, -5.22], [-6.264, 3.055, -5.22], [-8.351, 4.429, -5.22], [-2.088, 3.055, -5.22], [-4.176, 5.803, -3.132], [-6.264, 1.476, -3.132], [-8.351, 5.803, -3.132], [-2.088, 1.476, -3.132], [-4.176, 4.429, -1.044], [-6.264, 3.055, -1.044], [-8.351, 4.429, -1.044], [-2.088, 3.055, -1.044], [-4.176, 5.803, 1.044], [-6.264, 1.476, 1.044], [-8.351, 5.803, 1.044], [-2.088, 1.476, 1.044], [-4.176, 4.429, 3.132], [-6.264, 3.055, 3.132], [-8.351, 4.429, 3.132], [-2.088, 3.055, 3.132], [-4.176, 5.803, 5.22], [-6.264, 1.476, 5.22], [-8.351, 5.803, 5.22], [-2.088, 1.476, 5.22], [-4.275, 4.309, 7.045], [-2.048, 3.228, 7.326], [-8.198, 4.331, 7.438], [-6.208, 2.676, 7.575], [-4.531, 0.351, 8.436], [-8.267, 4.615, 10.009], [-8.295, 1.546, 10.047], [-2.802, 3.327, 10.163], [-5.486, 2.091, 10.167], [-2.802, 0.409, 10.291], [-5.686, 5.025, 10.477], [-7.123, 3.12, 12.292], [-1.514, 5.067, 12.29], [-7.123, 0.183, 12.368], [-1.525, 2.082, 12.391], [-4.348, 1.127, 12.447], [-4.315, 4.066, 12.483], [-0.143, 4.064, 14.57], [-0.167, 1.116, 14.612], [-2.938, 6.016, 14.599], [-5.746, 2.126, 14.657], [-2.904, 3.062, 14.665], [-5.756, 5.072, 14.656], [-7.165, 6.022, 16.848], [-7.162, 3.067, 16.813], [-1.565, 2.102, 16.866], [-4.329, 1.113, 16.891], [-1.572, 5.058, 16.868], [-4.338, 4.074, 16.902], [-0.248, 1.078, 19.106], [-0.274, 4.05, 19.074], [-2.991, 3.099, 19.151], [-5.726, 2.07, 19.026], [-3.003, 6.047, 19.15], [-5.775, 5.046, 19.024]]}}], "notes_on_the_results": {"notes": ["at electron barriers under 0.19 eV the Fermi level is inside r²SCAN's own conduction band, whose electrons may hold the barrier up"]}, "run_times": ["structure search with the learned potential PET-MAD, 3 runs (83 to 178 atoms): 400 to 786 s each on 16 vCPUs (AMD EPYC).", "r²SCAN relaxation in our DFT code (178 atoms): 444 s on 60 vCPUs (Intel Xeon).", "r²SCAN single point in our DFT code (178 atoms): 1,494 s on 60 vCPUs (Intel Xeon).", "r²SCAN relaxation in our DFT code (83 atoms): 75 s on 16 vCPUs (AMD EPYC).", "r²SCAN single point in our DFT code (83 atoms): 118 s on 16 vCPUs (AMD EPYC)."]}